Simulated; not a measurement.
{"formula": "InGaN2", "space_group": "I-42d", "property": "second-order optical susceptibility", "method": {"name": "r²SCAN perturbation theory to third order, for the electrons at low frequency with the ions held", "program": "The DFT code for the response for the crystal's structure, with our own scripts for the figures over directions", "known_error": "In our tests on CdTe, ZnGeP₂, GaAs and ZnO, whose gaps in r²SCAN are under 1.5 eV, the largest entries were 1.2, 1.2, 1.35 and 3.2 times those measured with infrared light (ZnO's by Zu et al., arXiv:2304.14532), and a smaller entry was far rougher."}, "notes": ["The response has local fields but no excitons, and keeps r²SCAN's own gap, which is about 0.8 eV on its k-mesh, though a mesh can miss the band edges.", "d is half of χ⁽²⁾, in Voigt's notation with x, y and z along a, b and c. Symmetry, and Kleinman's at low frequency, gives the entries that aren't listed, and all change sign in the inverted crystal.", "A powder's d is Kurtz and Perry's root mean square over orientations, which ignores phase matching. The largest d is a size, without its sign.", "A direction in square brackets is a lattice vector's."], "structure": {"cell": {"a": 4.771, "c": 9.364}, "sites": [["In", "4a", 0, 0, 0], ["Ga", "4b", 0, 0, 0.5], ["N", "8d", 0.2863, 0.25, 0.125]], "relaxed_in": "r²SCAN", "starting_structure": "a calculated one from the Alexandria database"}, "values": {"powder_d_pm_per_V": 0.72, "largest_d_with_pump_and_harmonic_polarised_alike_pm_per_V": 0.99, "light_polarised_for_that_d": "along [221]", "d_pm_per_V": {"d14": -0.86}, "refractive_indices_for_light_polarised": {"across c": 2.642, "along c": 2.63}, "miller_ratio_pm_per_V": 0.003}, "ground_state": {"method": "r²SCAN", "program": "dft", "energy_above_hull_meV_per_atom": 33, "magnetic_order": "none"}, "notes_on_the_results": {"notes": ["Miller's ratio is the powder's d over the cube of the mean linear susceptibility. The run bounds its own numerical error at 0.02 pm/V in an entry of d, which leaves out the errors of the cutoff and the PAW data.", "The structure was relaxed with older ones.", "The remaining notes are on the crystal's structure and ground state.", "At its size, the gap in r²SCAN is typically 20 to 40% too narrow, by our tests, and can be under half the real one."]}, "run_times": {"this_property": ["r²SCAN DFPT Raman tensors and χ⁽²⁾ with their ground state (8 atoms, 5×5×5 k-mesh, further k-points of its own for the field's response): 3.1 min on 16 vCPUs (Intel Xeon)."]}}